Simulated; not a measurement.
{"formula": "Sr2ScTaO6", "space_group": "Fm-3m", "property": "spin–orbit splittings at the band edges", "method": {"name": "r²SCAN with spin–orbit coupling", "program": "dft", "known_error": "In our tests on 11 semiconductors with no atom heavier than tellurium, r²SCAN's split-off energies were typically 5% under the measured ones (in Carrier and Wei, arXiv:cond-mat/0403409), while its gaps are usually too narrow, and its spin splittings have had only one test against measurement (Sakano et al., arXiv:1205.3005)."}, "notes": ["The bands, and so the gap, were made self-consistent with spin–orbit coupling, with no atom moved.", "The crystal has an inversion, which with time reversal keeps every level twofold, so no band's spins are split.", "The remaining notes are on the crystal's structure and ground state.", "In a wide-gap oxide of Ti, V, Nb, Ta, Mo or W, the gap in r²SCAN is typically 0 to 15% below the measured edge of absorption, by our tests."], "caution": "Some of these results are doubtful; see the notes after them.", "structure": {"cell": {"a": 8.093}, "sites": [["Sr", "8c", 0.25, 0.25, 0.25], ["Sc", "4a", 0, 0, 0], ["Ta", "4b", 0.5, 0.5, 0.5], ["O", "24e", 0.2558, 0, 0]], "relaxed_in": "r²SCAN", "starting_structure": "a guess, made by putting other elements into a known structure and scaling its cell"}, "values": {"r²SCAN_gap_without_the_coupling_eV": 3.73, "r²SCAN_gap_with_the_coupling_eV": 3.65, "valence_top_at": "Γ", "conduction_bottom_at": "Γ", "valence_spin_splitting_meV": 0, "valence_spin_splitting_coefficient_α_eV_Å": 0, "conduction_split_off_energy_eV": 0.23, "conduction_spin_splitting_meV": 0, "conduction_spin_splitting_coefficient_α_eV_Å": 0}, "ground_state": {"method": "r²SCAN", "program": "dft", "energy_above_hull_meV_per_atom": 20, "magnetic_order": "none"}, "notes_on_the_results": {"notes": ["Without the coupling, the valence edge at Γ is a threefold level. With it, the second pair of levels there lies under 1 meV lower than the first, and the third 18 meV lower. The closest fit to one threefold level has a split-off energy of 18 meV. That doesn't count as a value, since without the coupling another level lies 364 meV lower, and the coupling here may be strong enough to mingle the two.", "Without the coupling, the conduction edge at Γ is a threefold level. With it, the edge there is fourfold, counting spins, and a twofold level lies 232 meV higher, which is the split-off energy.", "The remaining notes are on the crystal's structure and ground state.", "The crystal lies 20 meV per atom above another structure of this formula, one from the Materials Project in space group P2_1/c."]}, "run_times": {"this_property": ["r²SCAN+SOC single point with band energies (10 atoms, 4×4×4 k-mesh, with a search for the band edges over many further k-points): 5 s on 16 vCPUs (AMD EPYC)."]}}